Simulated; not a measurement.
{"title": "Infrared bands of the groups that end Si₀.₅Ge₀.₅(100), with OH on each dimer's Si and H on its Ge, on alternate sides of the row", "sort": "a face's ending", "surface": "Si₀.₅Ge₀.₅(100), with OH on each dimer's Si and H on its Ge, on alternate sides of the row", "series": [{"series": "faces that are ended with OH", "what_changes": "the surface", "here": "Si₀.₅Ge₀.₅(100), with OH on each dimer's Si and H on its Ge, on alternate sides of the row"}], "method": {"structures": "The slab was cut from the bulk crystal, with 7 atomic layers and an H-capped back. The lowest 2 layers and their H are held. The best arrangements from annealing with the learned potential PET-MAD-S were at most 0.01 eV lower in DFT. The alloy is one random arrangement, with each layer half Ge and every dimer Si–Ge, whereas Ge gathers at a real face. r²SCAN+rVV10 in our DFT code relaxed the slab. The periodic cell is 11.07 by 11.07 Å at 90°, with about 10 Å of vacuum along z. For this record each method relaxed all but the 32 held atoms again, in that same cell, by our quasi-Newton optimiser on VASP's forces, to 0.015 eV/Å unless a doubt says otherwise.", "dft": "Plane-wave PAW DFT in VASP 6.6.1, with a cutoff of 520 eV, a 2×2 mesh of k-points shifted from Γ by 0.5 and 0.5 of a step, Gaussian smearing of 0.01 eV, a dipole correction, and no spin unless a note says so. The slab's Ge has no semicore shells, but for some or all of the atoms that move. A value is r²SCAN+rVV10's unless it names another method.", "vibrations": "Each method's force constants are from central differences of its forces, at ±0.03 Å, or ±0.015 Å for an H on C, N, O, F or another H. Only the atoms whose positions are listed move: the top's ending groups, and usually the atoms that hold them. The others are held in place, and atoms that a translation of the slab relates share their constants.", "bands": "A band gathers nearby modes with one assignment, and gives their summed intensity and their mean wavenumber, weighted by the intensities of r²SCAN+rVV10's modes. Another method's modes, and those with every moving H replaced by D, are matched by overlap, and left out where that is poor. Modes under 300 cm⁻¹ aren't given, nor the slab's own, nor most that are dark because like groups move out of phase. A band's coupling is the kinetic energy that the held neighbours would have as free masses, as a share of its own. It's stated from 4%, where the band is less sure, and the band is left out from 8%, or from 30% for a ligand's own motion. Some that are given still lie among the slab's own phonons, and would mix with them.", "assignments": "Our code makes the assignments, by each bond's share of the potential energy and the bends' kinetic energies. Shares are rough for bends, and for bonds in a ring or a bridge, so a name with a share under half is unsure too. “On” lists a group's bonded neighbours, and a dash says nothing of a bond's order. A force constant is the Cartesian one between the bond's two atoms, along the bond, and not a valence one.", "intensities": "An intensity is the usual double-harmonic one, per mole of cells, for only the named directions of the field. The normal one is from the slope of the whole cell's dipole, so it includes the slab's screening, and is that for a field in the vacuum. That slope is found from the forces in fields of ±0.1 V/Å. The in-plane one sums both directions, from PBEsol's Born charges by perturbation theory, with no dipole correction. These are rough on so few k-points, and what their sum misses zero by is taken off the slab's own heavy atoms. ", "anharmonicity": "“With anharmonicity” is an estimate for stretches of H, which takes each bond as a Morse oscillator whose exponent is from DFT's forces at ±0.06 Å, with one exponent for all of a carbon's H. It's rough for hydrogen-bonded groups."}, "known_errors": ["Against 31 measured bands of groups on semiconductors, r²SCAN+rVV10's wavenumbers (with anharmonicity for stretches of H, and otherwise harmonic) are a median 0.6% off, or 12 cm⁻¹, with 12 too high. 30 are within 6%, and the worst is 7% off. Of 23 differences of 20 cm⁻¹ or more between like bands, 23 have the right sign, and their median error is 30%. That passed our marks, which were a median of 2.5%, nine in ten within 6%, four signs in five, and differences to 50%.", "Intensities weren't checked on surfaces. In 21 measured bands of 8 small gases, r²SCAN+rVV10's are a median 18% off, and lie between 0.7 and 1.6 times the measured ones, which are themselves unsure by 10 to 20%.", "On 10 structures, letting one more shell of atoms move moved the bands above 1200 cm⁻¹ by a median of under 0.1% (at most 0.9%), and moved or split the lower ones by a median 0.7% (at most 7.4%). The former's intensities of over 10 km/mol changed by a median of under 1% (at most 87%).", "On 10 structures, a cutoff of 800 eV with finer grids (or on a metal a finer k-mesh and semicore shells) moved the bands above 1200 cm⁻¹ by a median 0.4% (at most 0.9%), and moved or split the lower ones by a median 0.2% (at most 2.1%). The former's intensities of over 10 km/mol changed by a median 3% (at most 25%).", "Wavenumbers are unscaled, and are for this one structure at rest, with its periodic images moving in phase. Overtones, Fermi resonances, line widths, temperature, other conformers and sites, and coupling to groups that are held are all left out."], "on_this_surface": {"moving_atoms": "Ge₄Si₄H₈O₄", "modes_given": "24 of 60", "bands": [{"assignment": "O–H stretch of OH on Si", "at": "O73 O76 O79 O82", "modes": 4, "harmonic_per_cm": {"r²SCAN+rVV10": 3801, "rev-vdW-DF2": 3667, "PBEsol": 3694}, "range_per_cm": [3797, 3806], "with_anharmonicity_per_cm": 3612, "harmonic_with_D_per_cm": 2767, "normal_intensity_km_per_mol": {"r²SCAN+rVV10": 70, "rev-vdW-DF2": 57, "PBEsol": 62}, "in_plane_intensity_km_per_mol": {"PBEsol": 260}, "bond_Å": {"r²SCAN+rVV10": 0.962, "rev-vdW-DF2": 0.973, "PBEsol": 0.973}, "force_constant_eV_per_Å2": 49.6}, {"assignment": "Ge–H stretch of GeH on two Ge and Si", "at": "Ge52", "share_percent": 55, "mixed_with": "Ge–H stretch of GeH on Ge and two Si (39%)", "modes": 1, "harmonic_per_cm": {"r²SCAN+rVV10": 2050, "rev-vdW-DF2": 1965, "PBEsol": 1993}, "with_anharmonicity_per_cm": 1969, "harmonic_with_D_per_cm": 1460, "normal_intensity_km_per_mol": {"r²SCAN+rVV10": 99, "rev-vdW-DF2": 63, "PBEsol": 61}, "in_plane_intensity_km_per_mol": {"PBEsol": 42}, "bond_Å": {"r²SCAN+rVV10": 1.543, "rev-vdW-DF2": 1.557, "PBEsol": 1.551}, "force_constant_eV_per_Å2": 14.8}, {"assignment": "Ge–H stretch of GeH on three Si", "at": "Ge50", "modes": 1, "harmonic_per_cm": {"r²SCAN+rVV10": 2039, "rev-vdW-DF2": 1955, "PBEsol": 1984}, "with_anharmonicity_per_cm": 1958, "harmonic_with_D_per_cm": 1452, "normal_intensity_km_per_mol": {"r²SCAN+rVV10": 17, "rev-vdW-DF2": 12, "PBEsol": 14}, "in_plane_intensity_km_per_mol": {"PBEsol": 110}, "bond_Å": {"r²SCAN+rVV10": 1.544, "rev-vdW-DF2": 1.558, "PBEsol": 1.551}, "force_constant_eV_per_Å2": 14.6}, {"assignment": "Ge–H stretch of GeH on Ge and two Si", "at": "Ge54 Ge56", "share_percent": 78, "mixed_with": "Ge–H stretch of GeH on two Ge and Si (21%)", "modes": 2, "harmonic_per_cm": {"r²SCAN+rVV10": 2036, "rev-vdW-DF2": 1947, "PBEsol": 1977}, "range_per_cm": [2035, 2047], "with_anharmonicity_per_cm": 1954, "harmonic_with_D_per_cm": 1449, "normal_intensity_km_per_mol": {"r²SCAN+rVV10": 15, "rev-vdW-DF2": 45, "PBEsol": 30}, "in_plane_intensity_km_per_mol": {"PBEsol": 72}, "bond_Å": {"r²SCAN+rVV10": 1.544, "rev-vdW-DF2": 1.558, "PBEsol": 1.552}, "force_constant_eV_per_Å2": 14.7}, {"assignment": "Si–O stretch of OH on Si", "at": "O73 O76 O79 O82", "share_percent": 55, "mixed_with": "bend of OH on Si (27%); motion of the slab's own bonds (18%)", "modes": 4, "harmonic_per_cm": {"r²SCAN+rVV10": 809, "rev-vdW-DF2": 779, "PBEsol": 785}, "range_per_cm": [792, 818], "by_field_per_cm": {"normal": 817, "in_plane": 803}, "normal_intensity_km_per_mol": {"r²SCAN+rVV10": 310, "rev-vdW-DF2": 260, "PBEsol": 290}, "in_plane_intensity_km_per_mol": {"PBEsol": 560}, "bond_Å": {"r²SCAN+rVV10": 1.66, "rev-vdW-DF2": 1.678, "PBEsol": 1.671}, "force_constant_eV_per_Å2": 24.2}, {"assignment": "bend of GeH on Ge and two Si", "at": "Ge54 Ge56", "modes": 4, "harmonic_per_cm": {"r²SCAN+rVV10": 564, "rev-vdW-DF2": 533, "PBEsol": 537}, "range_per_cm": [547, 568], "harmonic_with_D_per_cm": 403, "normal_intensity_km_per_mol": {"r²SCAN+rVV10": 2.5, "rev-vdW-DF2": 2.7, "PBEsol": 3.1}, "in_plane_intensity_km_per_mol": {"PBEsol": 1000}}, {"assignment": "bend of GeH on three Si", "at": "Ge50", "share_percent": 71, "mixed_with": "bend of GeH on two Ge and Si (21%)", "modes": 2, "harmonic_per_cm": {"r²SCAN+rVV10": 562, "rev-vdW-DF2": 536, "PBEsol": 538}, "range_per_cm": [549, 574], "harmonic_with_D_per_cm": 403, "normal_intensity_km_per_mol": {"r²SCAN+rVV10": 1.7, "rev-vdW-DF2": 1.6, "PBEsol": 0.1}, "in_plane_intensity_km_per_mol": {"PBEsol": 340}}, {"assignment": "bend of GeH on two Ge and Si", "at": "Ge52", "share_percent": 70, "mixed_with": "bend of GeH on Ge and two Si (18%)", "modes": 2, "harmonic_per_cm": {"r²SCAN+rVV10": 556, "rev-vdW-DF2": 522, "PBEsol": 529}, "range_per_cm": [552, 559], "harmonic_with_D_per_cm": 399, "normal_intensity_km_per_mol": {"r²SCAN+rVV10": 0.0, "rev-vdW-DF2": 0.1, "PBEsol": 0.1}, "in_plane_intensity_km_per_mol": {"PBEsol": 1700}}], "agreement": "rev-vdW-DF2's wavenumbers lie a mean 4.3% below r²SCAN+rVV10's, and it agrees on the order of 2 of 2 pairs of bands 20 to 200 cm⁻¹ apart. PBEsol's wavenumbers lie a mean 3.4% below r²SCAN+rVV10's, and it agrees on the order of 2 of 2 pairs of bands 20 to 200 cm⁻¹ apart.", "positions_Å": "Si49 6.04 5.09 13.89; Ge50 8.79 7.77 13.88; Si51 16.07 11.49 13.88; Ge52 7.76 3.33 13.92; Si53 10.53 6.03 13.91; Ge54 13.32 8.88 13.88; Si55 11.55 10.61 13.84; Ge56 14.32 13.22 13.90; O73 5.58 5.55 15.41; H74 6.13 6.20 15.85; H75 8.36 8.12 15.32; O76 16.44 10.93 15.40; H77 16.98 11.51 15.94; H78 8.17 2.98 15.37; O79 10.88 5.49 15.44; H80 11.41 6.07 15.99; H81 13.72 8.54 15.33; O82 11.08 11.06 15.36; H83 11.66 11.67 15.83; H84 13.88 13.55 15.34"}, "run_times": ["r²SCAN+rVV10 relaxation in VASP, after a rough warm-up in PBEsol (84 atoms): 954 s on 32 vCPUs (AMD EPYC).", "r²SCAN+rVV10 force constants and dipole derivatives by finite differences in VASP, after a rough warm-up in PBEsol, 6 runs (84 atoms): 2,214 to 7,159 s each on 32 vCPUs (AMD EPYC, Intel Xeon).", "r²SCAN+rVV10 forces in two fields along the normal in VASP, after a rough warm-up in PBEsol (84 atoms): 541 s on 32 vCPUs (AMD EPYC).", "rev-vdW-DF2 relaxation in VASP, after a rough warm-up in PBEsol (84 atoms): 1,316 s on 16 vCPUs (AMD EPYC).", "rev-vdW-DF2 force constants and dipole derivatives by finite differences in VASP, after a rough warm-up in PBEsol, 3 runs (84 atoms): 4,702 to 8,265 s each on 16 vCPUs (AMD EPYC, Intel Xeon).", "rev-vdW-DF2 forces in two fields along the normal in VASP, after a rough warm-up in PBEsol (84 atoms): 779 s on 16 vCPUs (AMD EPYC).", "PBEsol relaxation in VASP, after a rough warm-up in PBEsol (84 atoms): 676 s on 16 vCPUs (AMD EPYC).", "PBEsol force constants and dipole derivatives by finite differences in VASP, after a rough warm-up in PBEsol, 3 runs (84 atoms): 4,370 to 5,427 s each on 16 vCPUs (AMD EPYC).", "PBEsol Born charges by perturbation theory in VASP, after a rough warm-up in PBEsol (84 atoms): 2,086 s on 16 vCPUs (AMD EPYC).", "PBEsol forces in two fields along the normal in VASP, after a rough warm-up in PBEsol (84 atoms): 604 s on 16 vCPUs (AMD EPYC)."]}